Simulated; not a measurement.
{"formula": "Bi2MgPdO6", "space_group": "P2_1/c", "property": "effective masses", "method": {"name": "r²SCAN without spin–orbit coupling or phonons, as the bare bands' conductivity masses, averaged over each edge's carriers at 300 K", "program": "The DFT code and BoltzTraP2 26.3.1", "known_error": "In our tests against HSE06 with spin–orbit coupling, r²SCAN's mean masses were 8% off for the electrons of 12 semiconductors and 13% off for the holes of nine, which were mostly too light."}, "notes": ["A carrier's mass is the harmonic mean over directions.", "The distance to the next band is the least at one k-point, among the states within 0.1 eV of the edge.", "Spin–orbit coupling on its heavy atoms can change the masses markedly.", "Coordinates of k are in the reciprocal axes of the conventional cell.", "The remaining notes are on the crystal's structure and ground state.", "In our tests on compounds of Rh, Ir, Pd, Pt or Au with oxygen or a halogen, the gap in r²SCAN was typically 30 to 50% narrower than HSE06's, which may itself be too wide."], "caution": "Some of these results are doubtful; see the notes after them.", "values": {"electron_mass_mₑ": 0.99, "electron_masses_by_direction_mₑ": {"along c": 0.83, "along b": 1.1, "normal to the bc plane": 1.1}, "electron_density_of_states_mass_mₑ": 1.7, "effective_density_of_conduction_states_at_300_K_per_cm3": 5.4e+19, "conduction_bottom_at": "Γ", "distance_to_the_next_conduction_band_eV": 0.0, "hole_mass_mₑ": 2.5, "hole_masses_by_direction_mₑ": {"at 10° from c": 1.5, "along b": 3.7, "at 10° from the normal to the bc plane": 3.9}, "hole_density_of_states_mass_mₑ": 4.3, "effective_density_of_valence_states_at_300_K_per_cm3": 2.2e+20, "valence_top_at": "zone-boundary point k = (0.5, 0, 0)", "distance_to_the_next_valence_band_eV": 0.0}, "structure": {"cell": {"a": 5.467, "b": 5.778, "c": 9.489, "beta": 124.11}, "sites": [["Bi", "4e", 0.2367, 0.0657, 0.7298], ["Mg", "2a", 0, 0, 0], ["Pd", "2d", 0.5, 0, 0.5], ["O", "4e", 0.1633, 0.0389, 0.2562], ["O", "4e", 0.2103, 0.6817, 0.0243], ["O", "4e", 0.3505, 0.223, 0.0604]], "relaxed_in": "r²SCAN", "starting_structure": "a calculated one from the Alexandria database"}, "ground_state": {"method": "r²SCAN", "program": "dft", "energy_above_hull_meV_per_atom": 23, "magnetic_order": "none"}, "notes_on_the_results": {"notes": ["HSE06 puts the valence top at zone-boundary point k = (0, 0.5, 0), so the holes' masses may differ from these."]}, "run_times": {"this_property": ["r²SCAN single point with band energies, 6 runs (20 atoms, 36 k-points): from 10 s (bands at 67 k-points) to 24 s (bands at 320 k-points) on 16 vCPUs (AMD EPYC), summing to 1.7 min.", "BoltzTraP2, band interpolation and Boltzmann transport (20 atoms, 6 bands, 676 irreducible k-points): 27 s on 4 vCPUs (Intel Xeon).", "Together these used 29 vCPU-minutes."]}}